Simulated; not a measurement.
{"formula": "CrSn3(PO4)6", "space_group": "R3", "property": "effective masses", "method": {"name": "r²SCAN without spin–orbit coupling or phonons, as the bare bands' conductivity masses, averaged over each edge's carriers at 300 K", "program": "The DFT code and BoltzTraP2 26.3.1"}, "notes": ["A carrier's mass is the harmonic mean over directions.", "The distance to the next band is the least at one k-point, among the states within 0.1 eV of the edge.", "A density-of-states mass gives the effective density of states at 300 K, and can lie under the conductivity mass where a band isn't parabolic.", "Coordinates of k are in the reciprocal axes of the conventional cell."], "caution": "Some of these results are doubtful; see the notes after them.", "values": {"electron_mass_mₑ": 42, "electron_masses_by_direction_mₑ": {"in the ab plane": 42, "along c": 41}, "electron_density_of_states_mass_mₑ": 20, "effective_density_of_conduction_states_at_300_K_per_cm3": 2.3e+21, "conduction_bottom_at": "zone-boundary point k = (0, 0, 1.5)", "distance_to_the_next_conduction_band_eV": 0.01, "hole_mass_mₑ": 8.2, "hole_masses_by_direction_mₑ": {"in the ab plane": 16, "along c": 4.2}, "hole_density_of_states_mass_mₑ": 15, "effective_density_of_valence_states_at_300_K_per_cm3": 1.4e+21, "valence_top_at": "near k = (0.17, 0.03, 0.44)", "distance_to_the_next_valence_band_eV": 0.0}, "structure": {"cell": {"a": 8.418, "c": 22.153}, "sites": [["Cr", "3a", 0, 0, -0.0013], ["Sn", "3a", 0, 0, 0.211], ["Sn", "3a", 0, 0, 0.5], ["Sn", "3a", 0, 0, 0.7169], ["P", "9b", 0.0029, 0.2835, 0.106], ["P", "9b", 0.0131, 0.7214, 0.6067], ["O", "9b", 0.0098, 0.8088, 0.6657], ["O", "9b", 0.0003, 0.179, 0.047], ["O", "9b", 0.0088, 0.8326, 0.9506], ["O", "9b", 0.0602, 0.84, 0.2629], ["O", "9b", 0.0841, 0.8565, 0.5542], ["O", "9b", 0.1526, 0.453, 0.4323], ["O", "9b", 0.1865, 0.446, 0.8244], ["O", "9b", 0.2012, 0.4357, 0.1155]], "relaxed_in": "r²SCAN", "starting_structure": "a calculated one from the Alexandria database"}, "ground_state": {"method": "r²SCAN", "program": "dft", "energy_above_hull_meV_per_atom": 68, "magnetic_order": "none"}, "notes_on_the_results": {"notes": ["The conduction band comes within 0.02 eV of its bottom at a point near k = (0, 0, 0.41) too.", "The valence band comes within 0.02 eV of its top at a point near k = (0, 0, 0.41) too.", "The gap of these bands, 0.91 eV, is well under HSE06's with spin–orbit coupling, 1.63, but HSE06 can overstate the gaps of such compounds, so either may be the nearer.", "The remaining notes are on the crystal's structure and ground state.", "At its size, the gap in r²SCAN is typically 20 to 40% too narrow, by our tests, and can be under half the real one."], "on_the_method": {"known_error": "We have no test on bands as narrow as its electrons' and holes', whose masses depend strongly on the functional, and whose real carriers often hop as small polarons."}}, "run_times": {"this_property": ["r²SCAN single point with band energies, 7 runs (34 atoms, 4×4×4 k-mesh): from 14 s (bands at 3 k-points) to 98 s (bands at 320 k-points) on 16 vCPUs (AMD EPYC), summing to 6.8 min.", "BoltzTraP2, band interpolation and Boltzmann transport (34 atoms, 11 bands, 368 irreducible k-points): 16 s on 4 vCPUs (AMD EPYC).", "Together these used 1.8 vCPU-hours."]}}